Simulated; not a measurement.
{"formula": "CaTiF6", "space_group": "Fm-3m", "property": "large polarons", "method": {"name": "r²SCAN, by Fröhlich's model and Feynman's solution of it, from the band masses, the Born charges and the vibrations at Γ", "program": "dft", "known_error": "In our tests on six simple semiconductors and halides, the electrons' coupling lay within 20% of the value that follows from measurements in five (listed by Devreese, arXiv:cond-mat/0004497) and was half of it in CuCl (whose measured phonon we took from memory), and holes, edges of d or f bands and compounds of Pb, Bi or Po weren't tested."}, "notes": ["Masses are in electron masses, at the polar phonons' energy from each band edge, and α is the Fröhlich coupling. The model leaves out short-range forces, which can trap a carrier whatever its α.", "The remaining notes are on the crystal's structure and ground state.", "A measured crystal that otherwise matches it is reported with a distortion to a lower symmetry, which the calculated one lacks.", "The gap of a halide in r²SCAN is typically 25 to 35% too narrow, by our tests."], "caution": "Some of these results are doubtful; see the notes after them.", "structure": {"cell": {"a": 8.241}, "sites": [["Ca", "4a", 0, 0, 0], ["Ti", "4b", 0.5, 0.5, 0.5], ["F", "24e", 0.2731, 0, 0]], "relaxed_in": "r²SCAN", "starting_structure": "a calculated one from the Alexandria database"}, "values": {"electron_frohlich_coupling": null, "electron_polaron_binding_meV": null, "electron_polaron_mass_m_e": null, "hole_frohlich_coupling": null, "hole_polaron_binding_meV": null, "hole_polaron_mass_m_e": null, "mean_longitudinal_polar_phonon_meV": null}, "ground_state": {"method": "r²SCAN", "program": "dft", "energy_above_hull_meV_per_atom": 0, "magnetic_order": "none"}, "notes_on_the_results": {"notes": ["A vibration at Γ is too near zero to tell whether the crystal would distort. It lies at 17i cm⁻¹, and its kinetic energy is 100% F.", "ε∞ is 2.05. What follows is for the undistorted crystal, and leaves out any vibration that stays imaginary with the long wave's own field. By the others, 1/ε∞ − 1/ε₀, as a mean over directions, is 0.318. The longitudinal polar modes that screen most lie between 32 and 87 meV. Of all this, only ε∞ counts as a value.", "Electrons, at Γ: the conductivity mass is 6.2, and α uses ⟨√m⟩² = 7.9, over 3 bands. Summed over the polar modes, α is 13.73, and with a mean phonon of 61 meV the length √(ħ/2mω) is 2.8 Å. The polaron is bound by 1400 meV, and its mass is 4600. The bands' mixing, which is left out, would make the polaron heavier. By direction and band, the masses run from about 3.9 to 80 or more, so one mass stands for them only roughly. The polaron's binding and mass are unsure, since so strongly coupled a carrier may well trap itself and hop, which a large polaron's model doesn't describe. None of these numbers for the electrons counts as a value, since the crystal may distort.", "Holes, at Γ: the conductivity mass is 5.4, and α uses ⟨√m⟩² = 6.9, over 3 bands. Summed over the polar modes, α is 12.78, and with a mean phonon of 61 meV the length √(ħ/2mω) is 3.0 Å. The polaron is bound by 1230 meV, and its mass is 3200. The bands' mixing, which is left out, would make the polaron heavier. By direction and band, the masses run from about 3.2 to 82 or more, so one mass stands for them only roughly. The polaron's binding and mass are unsure, since so strongly coupled a carrier may well trap itself and hop, which a large polaron's model doesn't describe. None of these numbers for the holes counts as a value, since the crystal may distort."]}, "run_times": {"this_property": ["r²SCAN DFPT Γ-point phonons, permittivity and Born charges with their ground state (8 atoms, 4×4×4 k-mesh, further k-points of its own for the field's response): 37 s on 4 vCPUs (Intel Xeon).", "r²SCAN single point with band energies (8 atoms, 4×4×4 k-mesh, bands at 49 k-points): 10 s on 4 vCPUs (Intel Xeon).", "Together these used 3.1 vCPU-minutes."]}}